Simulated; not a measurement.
{"formula": "CaY2Ge2", "space_group": "P4/mbm", "property": "optical response and colour of a metal", "method": {"name": "r²SCAN", "program": "dft", "known_error": "In our tests on 21 metals, its reflectance near 633 nm missed the measured one by 4 percentage points in the median, but by 19 to 28 in copper, TiN and AuAl₂, and in an earlier test by 38 in VN."}, "notes": ["The spectrum is that of independent particles, without local fields or spin–orbit coupling. The free electrons' damping isn't calculated, but taken as 0.1 eV. The transitions between bands are smeared by 0.1 eV, and their lifetimes, which would smooth peaks and dips, are left out.", "A reflectance is a flat surface's at normal incidence, and the colour is that of its mirror reflection in daylight. They and ε are means over polarisations. The film is free-standing and has that mean ε, and the sunlight is AM1.5G. The sphere is far smaller than the wavelength, and a value for a range is a mean over photon energy.", "The lowest plasmon is taken as the first energy at which ε₁ rises through zero with an ε₂ under 2, or under 5 if that zero is sharp. The strongest peak of energy loss can lie far higher. Over 8 eV ε₁ often grazes zero, so the plasmon can be many eV wide, and another zero could have counted. Its energy hasn't been tested against measurement."], "structure": {"cell": {"a": 7.576, "c": 4.309}, "sites": [["Ca", "2a", 0, 0, 0], ["Y", "4h", 0.1765, 0.6765, 0.5], ["Ge", "4g", 0.3814, 0.8814, 0]], "relaxed_in": "r²SCAN", "starting_structure": "a guess, made by putting other elements into another crystal's structure, and relaxing or resizing it with learned potentials"}, "values": {"unscreened_plasma_energy_of_free_electrons_eV": 2.03, "polarisation_of_plasmon_and_onset": "none, as they are those of the mean ε", "lowest_plasmon_eV": 14.1, "interband_onset_eV": null, "reflectance_percent": {"450 nm": 46, "550 nm": 44, "633 nm": 48, "650 nm": 48}, "permittivity_at_633_nm": {"ε1": 8.2, "ε2": 18}, "interband_ε2": {"0.5 eV": 15, "0.75 eV": 13, "1 eV": 16, "1.25 eV": 15, "1.5 eV": 20, "2 eV": 18, "3 eV": 14, "5 eV": 8.3}, "colour_CIELAB": {"L*": 73, "a*": 3, "b*": 0, "C*": 3}, "sunlight_absorbed_by_an_opaque_piece_percent": 54, "daylight_through_a_10_nm_film_percent": 28, "width_of_hyperbolic_range_eV": 0.0, "absorption_of_a_small_sphere_in_water_um2_per_um3": {"400 to 700 nm": 14, "700 to 1350 nm": 4.1}, "mean_interband_ε2_from_800_to_2500_nm": 16}, "ground_state": {"method": "r²SCAN", "program": "dft", "energy_above_hull_meV_per_atom": 88, "magnetic_order": "none"}, "notes_on_the_results": {"notes": ["The mean ε₁ first rises through zero at 0.35 eV, but with an ε₂ of 22 that is too damped to count as a plasmon. The lowest zero that is sharp, or has little loss, is the plasmon at 14.10 eV.", "Up to 8 eV, the mean ε₂ of the transitions between bands has a local peak of 20 at 1.5 eV. It is already over 1 at 0.3 eV, the lowest energy that is looked at, so no onset is given. A clear window, in which it stays under 1 just above the plasmon, is looked for only where the plasmon lies under 5 eV.", "At 633 nm, depending on the polarisation, it reflects 47% across c and 49% along c, a contrast of 2 points.", "The absorption of a small sphere of it in water has no strong, clear peak between 0.5 and 5 eV, but rises to 60 μm² per μm³ by 5 eV. The sphere's plasmon needs ε₁ near −3.5 and a small ε₂.", "From 3.65 eV to 4.17 eV, ε₁ is negative for one polarisation and positive for another, and that is the widest of several such stretches. But to count as hyperbolic it has to be larger in size than ε₂ in both, and no such range is 0.05 eV wide. Within that stretch it comes nearest at 3.98 eV, where ε is −0.57 + 8.3i across c and 0.72 + 10i along c."]}, "run_times": {"this_property": ["r²SCAN single point with independent-particle optics (10 atoms, 224 k-points, 112-point k-mesh for the optics, 161 bands, k·p interpolation between the k-points): 71 s on 4 vCPUs (AMD EPYC)."]}}